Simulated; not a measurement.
{"formula": "HfTaN", "space_group": "C2/m", "property": "orbital make-up of the electronic states", "method": {"name": "r²SCAN, with Löwdin's projections of the states", "program": "our DFT code", "known_error": "In our tests on 61 crystals, our DFT code and VASP agreed within 0.05 eV on a centre and 1 point on a share nine times in ten, but another choice of orbitals often changes a share by 10 to 60% of itself, and typically moves a centre by 0.1 eV, or by 0.3 for an early metal's d and 0.7 for a metal's p."}, "notes": ["Our DFT code projects the states on free atoms' orbitals, made orthogonal by Löwdin's method, and our own script averages over energy, so counts and shares are approximate.", "A shell's centre is the mean energy of the middle 80% of its filled states, over all its element's atoms, and its marks are the means around their 10% and 90% points. Its count includes its share of the bonds, so a formally empty shell has one too.", "What a shell has below the lowest energy that is counted, as in the 2s bands of N, O and F, is left out, so its count can be short.", "Energies are from the Fermi level, and states are counted down to −12 eV. A shell may have gaps between its marks, so its centre is a mean and needn't be a level. Weight in a distant band can pull a mark far out, and the centre too.", "Densities of states are of both spins, and are converged to about 5%, except beside narrow peaks and in dips. Those at the Fermi level are averaged over about 0.1 eV, so beside a steep edge they take in its tail.", "The rest of the states lies in shells that aren't named, such as most elements' outer s, or in no orbital, as between the atoms. Most metals' empty p shells aren't projected on, so their neighbours' counts and shares take in part of that weight.", "These states are calculated without spin–orbit coupling, which would split Hf 5d and Ta 5d."], "caution": "The crystal's structure or ground state is in some doubt; see the notes after the results.", "values": {"filled_shells": {"Hf 5d": {"electrons_per_atom": 2.8, "centre_eV": -2.9, "lower_mark_eV": -6.8, "upper_mark_eV": -0.9}, "Ta 5d": {"electrons_per_atom": 3.6, "centre_eV": -2.86, "lower_mark_eV": -6.7, "upper_mark_eV": -0.8}, "N 2p": {"electrons_per_atom": 4.1, "centre_eV": -6.24, "lower_mark_eV": -7.5, "upper_mark_eV": -3.8}}, "states_at_the_fermi_level_per_eV_per_atom": 0.19, "mean_states_per_eV_per_atom_in_ranges_from_the_fermi_level": {"−1.5 to 0 eV": 0.45, "−0.3 to 0 eV": 0.18, "0 to 0.3 eV": 0.24, "0 to 1.5 eV": 0.4}, "shares_at_the_fermi_level_percent": {"Ta 5d": 58, "Hf 5d": 30, "N 2p": 8, "the rest": 3}, "states_at_the_fermi_level_per_eV_per_atom_of_its_element": {"Hf 5d": 0.17, "Ta 5d": 0.33, "N 2p": 0.047}}, "structure": {"cell": {"a": 11.385, "b": 3.132, "c": 5.452, "beta": 118.33}, "sites": [["Hf", "4i", 0.1214, 0, 0.4534], ["Ta", "4i", 0.3763, 0, 0.0412], ["N", "4i", 0.2496, 0, 0.2441]], "relaxed_in": "r²SCAN", "starting_structure": "a calculated one from the Alexandria database"}, "ground_state": {"method": "r²SCAN", "program": "our DFT code", "energy_above_hull_meV_per_atom": 76, "magnetic_order": "none"}, "notes_on_the_results": {"notes": ["Within 1.5 eV of the Fermi level the density of states, per eV and atom and averaged over about 0.1 eV, is highest (0.87) at −1.15 eV. It stays above half of that from −2.43 to −0.73 eV, which reaches beyond those 1.5 eV. Within 1.5 eV of the Fermi level it is lowest (0.18) at −0.15 eV.", "The remaining notes are on the crystal's structure and ground state.", "Another structure of this formula, one from Alexandria in space group P4/nmm, lies 28 meV per atom below the crystal."]}, "run_times": {"this_property": ["Our DFT code, r²SCAN single point with density of states (6 atoms, 1,152 k-points, 6,776-point k-mesh for the density of states): 38 s on 16 vCPUs (AMD EPYC)."]}}